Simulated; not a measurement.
{"formula": "U2PH2S", "space_group": "P-3m1", "property": "magnetic ground state among collinear orders", "method": {"name": "r²SCAN", "program": "dft", "known_error": "On compounds of Ce, Yb and the actinides in our tests, it told rightly whether a magnet has a net moment or is an antiferromagnet in 29 of 41, and gave moments to 30 of 43 that have no magnetic order. Its competing phases and elements may have used any of our builds. Put on one zero, their energies agreed within 0.13 meV per atom in nine of ten, but about one magnetic run in fifty ended in another state."}, "notes": ["The moments are spins alone, and a site's is that within a sphere whose radius is about 0.4 of its atom's shortest bond.", "The values with spin–orbit coupling rest on a further run, with no atom moved and the spins started along c. All the others leave it out. A small change in an actinide's spin doesn't show that the coupling matters little.", "A partly filled 5f shell has several states in r²SCAN, and a calculation can end in one that is up to 0.1 eV per atom above the lowest, with another gap and another ranking of the magnetic orders. In our tests, r²SCAN's volumes for metals with moments on uranium ran from 4% too small to 7% too large.", "The moments on uranium are the spins alone, without the orbital moment, which opposes the spin and is usually as large or larger. The real moments on uranium, and their order, may be quite different, and in many such metals they vanish.", "DFT can miss strong correlation in the 5f bands of uranium, so the real states at the Fermi level may be quite different.", "r²SCAN can give a metal moments that are too large, or that the real one lacks, and can choose the wrong order."], "caution": "Some of these results are doubtful; see the notes after them.", "structure": {"cell": {"a": 3.852, "c": 7.422}, "sites": [["U", "2d", "1/3", "2/3", 0.2473], ["P", "1a", 0, 0, 0], ["H", "2d", "1/3", "2/3", 0.7469], ["S", "1b", 0, 0, 0.5]], "relaxed_in": "r²SCAN", "starting_structure": "a calculated one from the Alexandria database"}, "values": {"magnetic_order": "antiferromagnetic", "kind_of_order_is_decided_in_this_method": true, "net_moment_μB_per_formula_unit": 0.0, "site_moments_μB": {"U": [1.89, -1.89], "P": [0.11, -0.11]}, "with_spin_orbit": {"sizes_of_spin_moments_μB": {"U": 1.73}}, "without_it_on_the_same_k_points": {"sizes_of_spin_moments_μB": {"U": 1.89}}, "list_of_orders": [{"order": "the ground state's order (spins opposed in none of the U–U pairs at 3.85 Å, none at 4.28 Å, all at 4.37 Å and all at 5.83 Å)", "energy_meV_per_magnetic_atom": -5.2}, {"order": "parallel spins", "energy_meV_per_magnetic_atom": 0}, {"order": "spins opposed in none of the U–U pairs at 3.85 Å, all at 4.28 Å, none at 4.37 Å and none at 5.83 Å", "energy_meV_per_magnetic_atom": 35}, {"order": "spins opposed in none of the U–U pairs at 3.85 Å, all at 4.28 Å, all at 4.37 Å and all at 5.83 Å", "energy_meV_per_magnetic_atom": 55}]}, "ground_state": {"method": "r²SCAN", "program": "dft", "energy_above_hull_meV_per_atom": 0}, "notes_on_the_results": {"notes": ["By their coarse meshes of k-points, the list's energies can be several meV off.", "Spins are parallel out to 4.29 Å, and opposed in all of the U–U pairs at 4.36 Å and in none at 5.77 Å. The spins form (001) layers 3.8 Å apart, two up and two down. The pairs that S bridges at over 140° are U–S–U at 5.82 Å (180°), all opposed.", "This is the lowest state found from nine collinear starts. The list's distances and energies, per U, are from rougher runs with fewer k-points, on the structure relaxed from parallel spins. With the two compared states relaxed and with the full k-points, this state lies 5.6 meV per U below parallel spins. The list leaves out further states, from +80 up."]}}